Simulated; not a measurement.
{"material": "amorphous SiO₂/largely crystalline HfO₂ with an oxide layer of 75% Nb and 25% Al", "family": "dipole layers between amorphous silica and largely crystalline hafnia", "design": {"dopant": "Nb", "codopant": "Al", "share": 25}, "added_cations_1e14_per_cm2": {"Al": 1.81, "Nb": 5.44}, "method": "Learned potentials made this structure. NEP89 quenched the two films, and PET-MAD relaxed them, and then, with every mass set to 25 u, melted the middle of the stack at 5000 K, held it at 3200 K for 4.5 ps, cooled it to 1400 K in 9 ps and then to 100 K, and relaxed it. r²SCAN at 500 eV (PAW, Γ point, dipole correction) then relaxed it for up to 12 steps, towards 0.12 eV/Å. Atoms tagged 0 stayed where the potentials put them, and those tagged 2 moved as one body. The undoped stacks' and crystalline oxides' values were calculated beforehand in the DFT code, with the same PAW files. A threshold shift is the vacuum step of a blank, which is the same stack with a layer of HfO₂, less this stack's.", "check_against_measurements": "This method missed its check: for six elements, differences between mean shifts were 0.32 V off, where 0.25 was allowed and predicting no change gives 0.44. That supports a large change's direction, and not its size. The other quantities are unchecked. Measured with Al alone, in other stacks: +40 mV for each 10¹⁴/cm² (Suarez-Segovia et al., IEEE Electron Device Letters), and +0.12 V for 0.56 nm of its oxide (Zheng et al., IEEE Transactions on Electron Devices, 2022). No measured shift was compared for Nb.", "limits": "There is no silicon channel, gate metal or fixed charge, and the layer was put at the interface by hand. The potentials have no explicit long-range electrostatics. PET-MAD's energies favour large dipoles more than r²SCAN's do, so it probably exaggerates differences between layers. The slab's free faces can set its gap. The melt's height is fixed by an assumed volume for each oxide, which the added thickness mostly repeats.", "note": "This is one small glass. Its step scatters from glass to glass by 0.6 to 1.2 V, depending on the layer, so only the mean of many is a prediction. A state's shares are as the DFT code divides it among the atoms, and another division would give other shares.", "zero_of_the_shifts": "The blank only adds HfO₂ to HfO₂, which should shift nothing, yet its vacuum step lies 0.26 ± 0.05 V from that of the stack with no layer, for an unknown cause. So the zero of these shifts is unsure by about that much, and those from the blank were mostly more negative than the measured ones. This layer's mean shift is negative from the blank and positive from the stack with no layer, so the calculation doesn't show which way it moves a threshold.", "threshold_shift_of_all_cells_V": {"mean": -0.023, "standard_error": 0.067, "cells": 127, "mean_from_the_stack_with_no_layer": 0.238}, "r2SCAN": {"vacuum_step_hafnia_less_silica_eV": -1.46, "slab_gap_eV": 3.303, "highest_filled_state_shares": {"Si": 0.0, "O": 0.95, "Hf": 0.04, "Nb": 0.0, "Al": 0.0}, "lowest_empty_state_shares": {"Si": 0.01, "O": 0.35, "Hf": 0.02, "Nb": 0.61, "Al": 0.0}, "threshold_shift_V": 0.088, "largest_force_left_eV_per_angstrom": 0.055, "dopants": {"Al": {"effective_coordination_number": 4.41, "oxygen_bond_angstrom": 1.816, "share_of_its_oxygens_on_Si": 0.12, "share_of_its_oxygens_on_Hf": 0.25}, "Nb": {"effective_coordination_number": 5.04, "oxygen_bond_angstrom": 1.951, "share_of_its_oxygens_on_Si": 0.26, "share_of_its_oxygens_on_Hf": 0.52}}, "Si_O_Si_bridges": 44, "oxygens_on_one_Si": 8, "O_O_bonds": 0}, "structure_from_the_learned_potentials": {"cell_angstrom": [10.5, 10.5, 29.0], "elements": "Si Si Si O Si O Si O O O O Si Si Si Si O O Si O Si Si O O Si O Si O O Si O O Si O Si O Si Si O Si Si Si O O O O O O O O Si O O O O Si O O O O O O O O O O O O O O O O O O Hf Hf O O O O O O O O O Hf O O O O O O O O Hf O O O Hf O Hf O O Hf O Hf Hf Hf O O O Hf O O Hf Hf O O Hf O O Hf Hf O O O Hf Hf O O Hf Hf O Hf O O O O Hf Hf O O Hf O O O O Nb Al O O O O O O Nb O Nb O O O O O Nb O Al O O O Nb Nb", "tags": "10111100011101110101110110100110100001000111000001010100100100000101011121111211211122212221211122121122112222222211222211212111121121211212122111111111111111111111111111", "positions_angstrom": [[2.938, 7.264, 10.988], [4.583, 10.281, 5.996], [5.511, 6.203, 10.808], [0.924, 0.499, 11.147], [9.755, 8.735, 11.857], [8.389, 3.79, 9.942], [7.96, 3.932, 8.382], [3.571, 0.845, 5.238], [2.392, 4.998, 7.5], [1.539, 4.273, 13.121], [5.947, 7.038, 9.499], [8.303, 6.213, 11.63], [2.43, 1.911, 5.755], [9.857, 1.731, 15.355], [4.549, 3.291, 10.318], [3.111, 0.685, 9.8], [4.439, 0.126, 7.599], [1.802, 4.529, 11.564], [9.932, 1.533, 7.254], [9.494, 3.751, 11.13], [9.832, 0.855, 11.059], [4.389, 6.996, 11.666], [4.771, 2.489, 8.777], [2.48, 10.472, 11.128], [5.163, 4.77, 10.168], [3.667, 1.329, 8.401], [3.172, 6.699, 9.488], [2.744, 3.464, 5.327], [8.448, 7.494, 6.553], [6.921, 6.946, 18.145], [3.321, 0.356, 12.491], [3.612, 7.319, 6.283], [1.886, 6.189, 11.581], [7.721, 10.218, 5.815], [0.664, 5.128, 5.634], [2.115, 6.365, 8.332], [6.062, 6.389, 8.022], [9.054, 4.9, 12.199], [2.249, 4.91, 5.875], [8.604, 1.15, 8.108], [9.87, 1.815, 5.651], [3.011, 3.667, 10.839], [10.267, 8.416, 10.351], [8.712, 6.431, 10.057], [9.361, 3.34, 5.313], [0.924, 1.578, 5.186], [7.606, 2.42, 7.923], [9.434, 7.773, 7.831], [8.337, 8.736, 5.512], [9.876, 7.249, 9.278], [4.711, 6.505, 7.161], [5.358, 2.564, 11.505], [7.852, 10.403, 7.427], [9.041, 10.18, 11.853], [9.651, 4.77, 6.057], [9.295, 4.494, 7.629], [0.657, 6.338, 8.984], [6.132, 10.405, 5.469], [3.072, 6.178, 5.227], [10.484, 0.338, 14.736], [4.128, 8.732, 5.697], [7.008, 7.414, 7.247], [8.808, 6.131, 5.722], [6.715, 4.896, 8.011], [2.352, 7.602, 7.293], [0.331, 8.742, 13.074], [8.712, 0.802, 5.071], [2.532, 8.83, 11.028], [2.51, 1.845, 7.382], [9.174, 0.868, 9.582], [6.736, 6.024, 11.834], [9.484, 2.263, 11.772], [8.602, 1.584, 23.855], [3.074, 6.757, 19.715], [8.368, 10.304, 19.8], [10.429, 6.491, 14.615], [6.874, 10.106, 17.694], [8.572, 3.335, 21.901], [1.469, 3.376, 18.438], [1.65, 6.793, 18.257], [0.917, 8.57, 23.929], [4.473, 8.505, 20.25], [7.127, 5.183, 19.829], [1.979, 5.095, 20.102], [4.726, 5.072, 22.385], [8.606, 8.577, 23.865], [8.569, 10.324, 21.909], [8.316, 8.978, 15.094], [5.846, 3.326, 22.089], [3.356, 1.577, 23.867], [8.575, 6.834, 21.9], [4.438, 1.584, 20.242], [0.602, 6.829, 22.1], [3.034, 3.285, 19.721], [4.512, 4.94, 19.827], [9.638, 5.139, 20.245], [3.358, 8.568, 23.855], [7.316, 6.826, 23.482], [1.875, 1.476, 20.017], [9.982, 5.081, 22.387], [6.766, 3.575, 14.099], [7.151, 8.657, 19.966], [7.31, 3.33, 23.482], [3.323, 6.806, 21.907], [0.452, 8.511, 18.536], [3.037, 10.318, 19.813], [9.982, 8.576, 22.398], [3.316, 10.329, 21.911], [3.317, 3.317, 21.902], [3.356, 5.064, 23.861], [9.983, 1.578, 22.394], [0.915, 1.578, 23.924], [0.913, 5.078, 23.919], [7.314, 10.328, 23.49], [5.669, 8.569, 18.581], [0.4, 1.692, 16.622], [0.594, 3.328, 22.103], [2.067, 10.324, 23.499], [6.167, 8.574, 23.913], [0.595, 10.325, 22.116], [8.1, 3.3, 19.818], [8.336, 6.88, 19.775], [6.161, 5.077, 23.911], [2.554, 9.652, 14.765], [8.603, 5.085, 23.852], [0.409, 5.122, 18.59], [5.551, 1.449, 18.435], [6.053, 0.79, 13.759], [6.486, 3.339, 18.417], [2.066, 6.82, 23.492], [6.924, 10.458, 15.609], [0.092, 4.932, 16.62], [4.725, 1.578, 22.391], [9.718, 8.57, 20.267], [6.163, 1.583, 23.914], [9.603, 1.556, 20.331], [7.131, 1.406, 19.787], [4.734, 8.572, 22.389], [0.322, 1.697, 18.683], [5.841, 10.327, 22.105], [9.74, 10.326, 18.372], [2.066, 3.324, 23.49], [5.848, 6.822, 22.091], [2.394, 4.086, 15.685], [4.412, 10.21, 18.343], [10.127, 3.112, 14.588], [1.524, 0.014, 16.029], [3.746, 3.014, 16.112], [7.505, 4.907, 16.765], [0.493, 8.724, 16.333], [8.736, 7.579, 12.397], [1.746, 10.293, 17.967], [5.87, 1.709, 16.389], [0.502, 4.084, 10.668], [10.036, 8.268, 14.743], [3.904, 2.665, 17.951], [4.066, 0.442, 14.303], [4.503, 6.836, 18.174], [8.272, 1.665, 15.701], [9.438, 3.24, 18.419], [2.996, 1.282, 15.861], [1.94, 8.606, 19.952], [5.898, 5.302, 18.242], [5.093, 9.709, 15.368], [5.706, 2.471, 13.193], [9.649, 6.938, 18.305], [4.268, 2.459, 14.288], [5.109, 4.291, 16.398], [0.796, 4.592, 14.956], [6.82, 3.452, 15.94]]}, "structure_after_r2SCAN": {"cell_angstrom": [10.5, 10.5, 29.0], "elements": "Si Si Si O Si O Si O O O O Si Si Si Si O O Si O Si Si O O Si O Si O O Si O O Si O Si O Si Si O Si Si Si O O O O O O O O Si O O O O Si O O O O O O O O O O O O O O O O O O Hf Hf O O O O O O O O O Hf O O O O O O O O Hf O O O Hf O Hf O O Hf O Hf Hf Hf O O O Hf O O Hf Hf O O Hf O O Hf Hf O O O Hf Hf O O Hf Hf O Hf O O O O Hf Hf O O Hf O O O O Nb Al O O O O O O Nb O Nb O O O O O Nb O Al O O O Nb Nb", "tags": "10111100011101110101110110100110100001000111000001010100100100000101011121111211211122212221211122121122112222222211222211212111121121211212122111111111111111111111111111", "positions_angstrom": [[2.922, 7.166, 10.976], [4.583, 10.281, 5.996], [5.51, 6.153, 10.834], [0.928, 0.414, 11.09], [9.795, 8.658, 11.821], [8.346, 3.762, 9.942], [7.96, 3.932, 8.382], [3.571, 0.845, 5.238], [2.392, 4.998, 7.5], [1.486, 4.034, 12.982], [5.93, 6.989, 9.517], [8.305, 6.148, 11.603], [2.43, 1.911, 5.755], [9.789, 1.244, 15.161], [4.548, 3.225, 10.313], [3.114, 0.632, 9.772], [4.439, 0.126, 7.599], [1.776, 4.421, 11.46], [9.932, 1.533, 7.254], [9.492, 3.691, 11.08], [9.843, 0.786, 11.032], [4.369, 6.941, 11.678], [4.771, 2.489, 8.777], [2.464, 10.353, 11.042], [5.205, 4.69, 10.26], [3.667, 1.329, 8.401], [3.193, 6.599, 9.485], [2.744, 3.464, 5.327], [8.448, 7.494, 6.553], [6.715, 6.39, 17.928], [3.29, 0.134, 12.425], [3.612, 7.319, 6.283], [1.889, 6.07, 11.565], [7.721, 10.218, 5.815], [0.664, 5.128, 5.634], [2.115, 6.365, 8.332], [6.062, 6.389, 8.022], [9.062, 4.834, 12.161], [2.249, 4.91, 5.875], [8.604, 1.15, 8.108], [9.87, 1.815, 5.651], [2.993, 3.596, 10.741], [10.239, 8.402, 10.297], [8.708, 6.385, 10.034], [9.361, 3.34, 5.313], [0.924, 1.578, 5.186], [7.606, 2.42, 7.923], [9.434, 7.773, 7.831], [8.337, 8.736, 5.512], [9.865, 7.215, 9.257], [4.711, 6.505, 7.161], [5.275, 2.378, 11.463], [7.852, 10.403, 7.427], [9.111, 10.114, 11.894], [9.651, 4.77, 6.057], [9.295, 4.494, 7.629], [0.662, 6.328, 8.985], [6.132, 10.405, 5.469], [3.072, 6.178, 5.227], [10.396, -0.159, 14.552], [4.128, 8.732, 5.697], [7.008, 7.414, 7.247], [8.808, 6.131, 5.722], [6.715, 4.896, 8.011], [2.352, 7.602, 7.293], [0.398, 8.41, 12.974], [8.712, 0.802, 5.071], [2.48, 8.719, 10.903], [2.51, 1.845, 7.382], [9.151, 0.794, 9.574], [6.744, 6.011, 11.852], [9.506, 2.205, 11.712], [8.384, 1.001, 23.629], [2.866, 6.211, 19.489], [8.17, 9.732, 19.555], [10.314, 6.052, 14.451], [6.742, 9.578, 17.534], [8.354, 2.752, 21.675], [1.283, 2.812, 18.246], [1.46, 6.233, 18.026], [0.7, 7.987, 23.703], [4.266, 7.948, 20.02], [6.94, 4.622, 19.628], [1.795, 4.542, 19.88], [4.509, 4.49, 22.159], [8.388, 7.994, 23.639], [8.352, 9.741, 21.683], [8.217, 8.511, 14.96], [5.629, 2.743, 21.863], [3.139, 0.994, 23.641], [8.357, 6.252, 21.674], [4.238, 1.007, 20.024], [0.384, 6.246, 21.874], [2.835, 2.719, 19.515], [4.336, 4.389, 19.632], [9.435, 4.548, 20.013], [3.14, 7.985, 23.629], [7.098, 6.243, 23.256], [1.687, 0.913, 19.832], [9.764, 4.498, 22.16], [6.749, 3.155, 14.015], [6.945, 8.088, 19.755], [7.093, 2.747, 23.255], [3.105, 6.223, 21.681], [0.26, 7.95, 18.308], [2.857, 9.759, 19.589], [9.764, 7.993, 22.172], [3.099, 9.746, 21.684], [3.1, 2.734, 21.676], [3.138, 4.481, 23.635], [9.765, 0.995, 22.168], [0.698, 0.996, 23.698], [0.695, 4.495, 23.693], [7.096, 9.745, 23.263], [5.478, 8.013, 18.368], [0.3, 1.183, 16.439], [0.377, 2.745, 21.877], [1.849, 9.741, 23.273], [5.949, 7.991, 23.687], [0.378, 9.742, 21.889], [7.938, 2.738, 19.596], [8.134, 6.318, 19.548], [5.944, 4.494, 23.685], [2.517, 9.202, 14.607], [8.385, 4.502, 23.626], [0.224, 4.559, 18.377], [5.394, 0.901, 18.254], [5.968, 0.393, 13.615], [6.35, 2.774, 18.222], [1.848, 6.237, 23.266], [6.852, 9.978, 15.451], [-0.126, 4.398, 16.411], [4.508, 0.995, 22.165], [9.511, 8.008, 20.035], [5.946, 1.0, 23.688], [9.408, 0.976, 20.103], [6.942, 0.843, 19.611], [4.516, 7.989, 22.163], [0.155, 1.119, 18.488], [5.624, 9.744, 21.879], [9.569, 9.761, 18.137], [1.848, 2.741, 23.264], [5.63, 6.239, 21.864], [2.283, 3.655, 15.561], [4.245, 9.664, 18.119], [10.13, 2.593, 14.367], [1.437, -0.48, 15.842], [3.641, 2.585, 15.959], [7.463, 4.372, 16.662], [0.403, 8.226, 16.125], [8.737, 7.52, 12.37], [1.599, 9.786, 17.78], [5.776, 1.203, 16.236], [0.473, 4.03, 10.546], [9.93, 7.819, 14.536], [3.769, 2.168, 17.768], [4.016, 0.04, 14.219], [4.297, 6.286, 17.968], [8.206, 1.188, 15.523], [9.256, 2.646, 18.182], [2.88, 0.839, 15.703], [1.738, 8.049, 19.723], [5.685, 4.748, 18.07], [5.029, 9.243, 15.206], [5.64, 2.101, 13.116], [9.458, 6.383, 18.09], [4.231, 2.082, 14.232], [5.029, 3.841, 16.308], [0.696, 4.138, 14.798], [6.791, 2.943, 15.842]]}, "run_times": ["melt and quench of 2 cells with the learned potential PET-MAD, 64 runs (170 atoms): 2,141 to 6,332 s each on 4 vCPUs (AMD EPYC, Intel Xeon).", "r²SCAN relaxation, 128 runs (170 atoms): 119 to 1,205 s each on 16 vCPUs (AMD EPYC, Intel Xeon).", "HSE06 single point, 4 runs (170 atoms): 407 to 812 s each on 16 vCPUs (AMD EPYC)."]}